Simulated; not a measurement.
{"formula": "Sc2Co12As7", "space_group": "P-6", "property": "electric field gradients and quadrupole couplings", "method": {"name": "r²SCAN", "program": "dft", "known_error": "In our tests on 74 crystals, none a known magnet or with a U, 83 quadrupole couplings lay typically 10% from the measured ones, but small ones can be far off, and in four salts with nearly degenerate d orbitals Fe's Mössbauer splittings were mostly 1.6 to 3 times too large."}, "notes": ["The gradients are for atoms at rest. Vzz is the tensor's principal value of largest size. A coupling is the size of eQVzz/h, for the isotope's tabulated quadrupole moment Q (Stone, IAEA, INDC(NDS)-0833, 2021). A site's number counts its element's sites in the structure's order.", "The gradients are those of the magnetic state, whose order, uneven filling of the orbitals or slight distortion can give a site a gradient or an asymmetry that the structure's symmetry forbids. Where it makes a site's atoms differ, the largest is given. An NQR line leaves out the hyperfine field of that order, which would split it.", "The remaining notes are on the crystal's structure and ground state.", "r²SCAN puts the magnetic metals Cr, Fe and Co too low in energy beside many of their compounds, so one that has been made can seem unstable, most of all where that element is among its competing phases.", "r²SCAN can give a metal moments that are too large, or that the real one lacks, and can choose the wrong order."], "caution": "Some of these results are doubtful; see the notes after them.", "structure": {"cell": {"a": 9.167, "c": 3.703}, "sites": [["Sc", "1a", 0, 0, 0], ["Sc", "1d", "1/3", "2/3", 0.5], ["Co", "3j", 0.0957, 0.3909, 0], ["Co", "3j", 0.3869, 0.211, 0], ["Co", "3k", 0.0501, 0.7647, 0.5], ["Co", "3k", 0.5481, 0.1203, 0.5], ["As", "1e", "2/3", "1/3", 0], ["As", "3j", 0.0829, 0.6303, 0], ["As", "3k", 0.2535, 0.0414, 0.5]], "relaxed_in": "r²SCAN", "starting_structure": "a calculated one from the Open Quantum Materials Database"}, "values": {"sites": {"Sc1": {"Vzz_1e21_V_per_m2": 0.02}, "Sc2": {"Vzz_1e21_V_per_m2": -0.09, "asymmetry": 0.0, "isotope": "45Sc", "quadrupole_coupling_size_MHz": 0.472, "highest_NQR_line_MHz": 0.101}, "Co1": {"Vzz_1e21_V_per_m2": 1.21, "asymmetry": 1.0, "isotope": "59Co", "quadrupole_coupling_size_MHz": 12.3, "highest_NQR_line_MHz": 2.35}, "Co2": {"Vzz_1e21_V_per_m2": -1.69, "asymmetry": 0.06, "isotope": "59Co", "quadrupole_coupling_size_MHz": 17.2, "highest_NQR_line_MHz": 3.67}, "Co3": {"Vzz_1e21_V_per_m2": 1.41, "asymmetry": 0.11, "isotope": "59Co", "quadrupole_coupling_size_MHz": 14.3, "highest_NQR_line_MHz": 3.06}, "Co4": {"Vzz_1e21_V_per_m2": 4.93, "asymmetry": 0.86, "isotope": "59Co", "quadrupole_coupling_size_MHz": 50.1, "highest_NQR_line_MHz": 9.89}, "As1": {"Vzz_1e21_V_per_m2": 8.93, "asymmetry": 0.0, "Vzz_axis": "along c", "isotope": "75As", "quadrupole_coupling_size_MHz": 67.2, "highest_NQR_line_MHz": 33.6}, "As2": {"Vzz_1e21_V_per_m2": -6.06, "asymmetry": 0.13, "Vzz_axis": "at right angles to c", "isotope": "75As", "quadrupole_coupling_size_MHz": 45.6, "highest_NQR_line_MHz": 22.8}, "As3": {"Vzz_1e21_V_per_m2": 4.22, "asymmetry": 0.25, "Vzz_axis": "at right angles to c", "isotope": "75As", "quadrupole_coupling_size_MHz": 31.7, "highest_NQR_line_MHz": 16.0}}}, "ground_state": {"method": "r²SCAN", "program": "dft", "energy_above_hull_meV_per_atom": 48, "magnetic_order": "ferromagnetic"}, "notes_on_the_results": {"notes": ["By Löwdin's projections, As1's p orbital along the axis of Vzz holds 1.27 electrons, and the two across it 1.27 each on average; As2's p orbital along the axis of Vzz holds 1.32 electrons, and the two across it 1.29 each on average; As3's p orbital along the axis of Vzz holds 1.30 electrons, and the two across it 1.31 each on average. These counts move charge from anions to cations, so they compare only between sites with like neighbours, and to about 0.03 electron. In our tests an imbalance of under 0.2 electron followed the gradient poorly.", "At Sc1, Sc2, Co1, Co2, Co3 and Co4, a coarser mesh of k-points may change the gradient by up to a quarter, or by 0.04 × 10²¹ V/m² where it is small.", "At Sc1 the asymmetry comes out as 0.00, and 45Sc's coupling and highest NQR line as 0.108 and 0.023 MHz. Only Vzz is given as a value, and it shows only that the gradient is near zero, since in a metal so small a one may be mostly the k-mesh's noise.", "Where the asymmetry is near 1, Vzz's sign and axis say little."]}, "run_times": {"this_property": ["r²SCAN single point with electric field gradients, 2 runs (21 atoms, spin-polarised): 2.4 min (833 k-points) and 5.6 min (468 k-points) on 16 vCPUs.", "r²SCAN single point (21 atoms, 468 k-points, spin-polarised): 5.1 min on 16 vCPUs (Intel Xeon).", "Together these used 3.5 vCPU-hours."]}}